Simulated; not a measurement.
{"formula": "Fe2NbSe3", "space_group": "P2_1/m", "property": "magnetic ground state among collinear orders", "method": {"name": "r²SCAN+rVV10", "program": "dft", "known_error": "On metals of V to Ni other than oxides and halides in our tests, it told rightly whether a magnet has a net moment or is an antiferromagnet in 82 of 96, made strong magnets' net moments 14% too large on average, and gave moments to 13 of 22 that have no magnetic order. Its competing phases and elements may have used any of our builds. Put on one zero, their energies agreed within 0.13 meV per atom in nine of ten, but about one magnetic run in fifty ended in another state."}, "notes": ["The moments are spins alone, and a site's is that within a sphere whose radius is about 0.4 of its atom's shortest bond.", "A label such as Fe1 counts that element's sites, in the structure's order.", "Moments that are too large can reverse the polarisation's sign, as they do in iron.", "In our tests, without rVV10, r²SCAN made most magnetic metals' net moments too large, a few by over half. A weak moment can be several times too large, and even a large one may not be real.", "Without a U, r²SCAN+rVV10 can turn an insulating sulfide or selenide with moments into a metal, as r²SCAN did GaV₄S₈ in our tests, though most such metals had no gap in HSE06 either.", "r²SCAN puts the magnetic metals Cr, Fe and Co too low in energy beside many of their compounds, so this crystal's energy above the hull may be too high."], "caution": "Some of these results are doubtful; see the notes after them.", "structure": {"cell": {"a": 7.283, "b": 3.529, "c": 9.811, "beta": 103.02}, "sites": [["Fe", "2e", 0.0463, 0.25, 0.4336], ["Fe", "2e", 0.5909, 0.25, 0.085], ["Nb", "2e", 0.2503, 0.25, 0.7133], ["Se", "2e", 0.5973, 0.25, 0.8352], ["Se", "2e", 0.7119, 0.25, 0.4872], ["Se", "2e", 0.9325, 0.25, 0.1741]], "relaxed_in": "r²SCAN+rVV10", "starting_structure": "a calculated one from the Alexandria database"}, "values": {"magnetic_order": "ferrimagnetic", "kind_of_order_is_decided_in_this_method": false, "net_moment_μB_per_formula_unit": 4.89, "magnetisation_T": 0.46, "site_moments_μB": {"Fe1": 2.82, "Fe2": 2.76, "Nb": -0.56, "Se2": 0.04, "Se3": 0.04}, "spin_polarisation_at_fermi_level_percent": -49, "list_of_orders": [{"order": "spins opposed in none of the Fe1–Fe1 pairs at 2.38 Å, none of the Fe2–Fe2 pairs at 2.59 Å, none of the Fe1–Fe2 pairs at 4.19 Å and all at 5.79 Å", "energy_meV_per_magnetic_atom": 0.0}, {"order": "parallel spins on Fe1 and Fe2 with Nb opposed", "energy_meV_per_magnetic_atom": 0}, {"order": "spins opposed in none of the Fe1–Fe1 pairs at 2.38 Å, all of the Fe2–Fe2 pairs at 2.59 Å, none of the Fe1–Fe2 pairs at 4.19 Å and none at 5.79 Å", "energy_meV_per_magnetic_atom": 55}, {"order": "spins opposed in all of the Fe1–Fe1 pairs at 2.38 Å, none of the Fe2–Fe2 pairs at 2.59 Å, none of the Fe1–Fe2 pairs at 4.19 Å and all at 5.79 Å (0.3 μB on Nb)", "energy_meV_per_magnetic_atom": 173}]}, "ground_state": {"method": "r²SCAN+rVV10", "program": "dft", "energy_above_hull_meV_per_atom": 85}, "notes_on_the_results": {"notes": ["By their coarse meshes of k-points, the list's energies can be several meV off.", "The polarisation is averaged over about 0.1 eV, and is negative since it favours the minority spin.", "The magnetic order is undecided, since the lowest states are too close to rank with confidence. One of them has opposed spins and no net moment, and the values are for another. Spins are parallel out to 2.58 Å, and opposed in all of the Fe2–Nb pairs at 2.71 Å and in all of the Fe1–Nb pairs at 2.81 Å.", "No state is clearly lower than this one, of those found from 29 collinear starts. The list's distances and energies, per Fe or Nb atom, are from rougher runs with fewer k-points, on the structure relaxed from parallel spins. With the two compared states relaxed and with the full k-points, the best other state lies 0.1 meV per Fe or Nb atom lower. That is so slight that the state that parallel spins led to is shown by convention. The list leaves out further states, from +55 up."]}}